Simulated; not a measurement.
{"material": "amorphous Si₆₄Ca₂₆B₁₀ oxynitride with 39% N", "family": "silicate glasses and oxynitrides", "design": {"base": "Si", "second": "B", "second_percent": 10, "third": "Ca", "third_percent": 26, "fourth": null, "fourth_percent": 0, "nitrogen": 39}, "nominal_atomic_percent": {"B": 4.14, "Ca": 10.77, "N": 22.85, "O": 35.73, "Si": 26.51}, "method": "One cell of this glass, which learned potentials quenched from the melt and DFT then relaxed. One cell's values scatter about the glass's. Springs kept the hot anions from pairing. So fast a quench leaves more disorder than a real glass has, and the composition may really crystallise or unmix. VASP then calculated the cells in r²SCAN+rVV10 at one k-point, without spin. A cell counts as relaxed if no force is over 0.15 eV/Å. A learned potential proposes how the ions follow a strain or a field, and directions in which it slides are pinned. That can leave one cell's modulus a fifth too high. The moduli are Voigt's averages, an upper bound. Neighbours are counted within 1.32 times the cation's usual distance to its three nearest anions, and their means are over the cations. The mean bond length averages each kind of bond's median. The formation energy is from the elements' crystals and molecules, whose runs had their own cutoff and k-meshes, with no correction. The electrons' responses are plain r²SCAN's. The spectrum is of independent electrons on a finer mesh, with the empty bands raised by HSE06's shift. Tauc's line is fitted where α is 30,000 to 200,000 per cm, and no gap is given where it ends well below the cells' lowest transitions. The index is at 633 nm, from ε∞ in a finite field, with that spectrum's dispersion.", "check_against_measurements": {"summary": "Against measurements on dense films and bulk glasses of oxides and oxynitrides, this method's mean error, and its root-mean-square error in a change, were: density 1% low and 5% (45 cases); Young's modulus 18% low and 21% (29 cases); index 1% high and 3% (34 cases); dielectric constant κ 3% low and 37% (76 cases); Tauc gap 13% low and 23% (31 cases, and 1 with no value). Over amorphous materials of all sorts, they were 1% high and 2% for 50 bond lengths, and 1% high and 13% for 53 coordination numbers. No formation energy or thermal conductivity was compared.", "properties": {"density": {"bar": "met", "least_change_taken_as_resolved": "12%"}, "Young's modulus": {"bar": "missed, with an error in a change of 21% (23% among films), against a bar of 11% and 64% for predicting no change", "least_change_taken_as_resolved": "26%"}, "refractive index": {"bar": "missed, with an error in a change of 4.1% among films, against a bar of 3.5% and 19% for predicting no change", "least_change_taken_as_resolved": "7%"}, "dielectric constant κ": {"bar": "missed, with an error in a change of 37% (45% among films), against a bar of 15% and 90% for predicting no change", "least_change_taken_as_resolved": "45%"}, "Tauc gap": {"bar": "missed, with an error in a change of 23%, against a bar of 9% and 39% for predicting no change", "least_change_taken_as_resolved": "26%"}, "mean bond length": {"bar": "missed, with an error in a change of 2.7% among films, against a bar of 2% and 22% for predicting no change", "least_change_taken_as_resolved": "4%"}, "mean coordination number": {"bar": "missed, with an error in a change of 13% (15% among films), against a bar of 10% and 69% for predicting no change", "least_change_taken_as_resolved": "17%"}}}, "atoms_in_the_cell": {"B": 4, "Ca": 10, "N": 22, "O": 35, "Si": 26}, "density_g_per_cm3": 2.67, "youngs_modulus_gpa": 96.019, "mean_coordination": 4.35, "mean_bond_length_angstrom": 1.903, "formation_energy_ev_per_atom": -2.284, "static_dielectric_constant": 8.05, "refractive_index": 1.727, "tauc_gap_ev": 5.399, "bulk_modulus_gpa": 77.026, "shear_modulus_gpa": 37.152, "electronic_dielectric_constant": 2.922, "hse06_gap_between_levels_at_gamma_ev": 4.677, "failures": [], "structure_from_the_learned_potential": {"cubic_cell_side_angstrom": 10.828, "positions_angstrom": {"B": [[7.748, 10.634, 7.44], [10.484, 2.383, 5.765], [7.069, 8.369, 6.686], [1.121, 0.18, 5.82]], "Ca": [[7.977, 0.617, 2.378], [4.655, 0.196, 8.111], [1.439, 2.096, 7.988], [6.286, 5.421, 8.053], [10.733, 6.345, 5.74], [2.388, 1.037, 3.096], [5.827, 10.52, 4.839], [3.334, 4.994, 1.21], [2.904, 5.612, 8.086], [3.937, 8.86, 0.422]], "N": [[0.851, 8.652, 1.071], [1.269, 7.455, 3.858], [10.419, 3.149, 6.92], [8.715, 4.909, 5.563], [9.081, 4.713, 2.929], [10.07, 9.915, 10.504], [9.317, 9.47, 2.492], [6.27, 1.756, 1.252], [3.518, 8.074, 4.942], [6.082, 1.88, 9.29], [8.506, 0.576, 8.434], [1.564, 10.249, 4.745], [7.675, 3.448, 7.703], [7.665, 6.367, 9.715], [6.897, 4.795, 1.152], [7.661, 7.124, 1.757], [3.071, 7.281, 2.036], [3.494, 9.102, 7.51], [0.623, 5.863, 1.556], [6.744, 0.634, 6.846], [10.57, 7.037, 9.877], [6.63, 5.543, 3.967]], "O": [[3.235, 5.395, 3.938], [5.055, 3.552, 5.381], [1.95, 5.264, 10.105], [0.132, 0.607, 1.786], [7.25, 2.973, 4.015], [4.302, 1.142, 4.422], [2.702, 2.713, 1.427], [1.468, 8.917, 9.187], [2.867, 0.158, 0.933], [5.264, 6.914, 0.085], [4.588, 6.589, 7.066], [9.673, 2.487, 4.608], [9.511, 5.571, 7.87], [7.968, 9.251, 7.183], [4.86, 3.745, 0.057], [5.083, 3.718, 2.691], [1.101, 1.775, 10.417], [10.028, 4.724, 10.285], [1.798, 5.155, 6.171], [1.192, 10.668, 7.218], [3.438, 1.934, 9.669], [0.672, 1.455, 5.623], [6.885, 9.464, 3.263], [3.513, 1.836, 6.906], [7.356, 7.018, 6.49], [5.811, 8.79, 6.321], [8.507, 7.442, 4.245], [5.126, 10.466, 10.291], [4.473, 4.084, 8.39], [10.827, 3.179, 1.672], [9.359, 1.65, 10.82], [0.692, 4.554, 3.891], [2.611, 2.998, 4.691], [1.172, 8.177, 6.499], [7.572, 10.709, 0.045]], "Si": [[1.341, 7.388, 2.098], [6.772, 6.426, 0.317], [1.824, 8.645, 4.976], [9.07, 4.135, 7.137], [1.857, 9.205, 7.645], [6.176, 0.781, 10.703], [0.499, 5.665, 10.649], [8.69, 3.738, 4.296], [10.476, 9.853, 1.423], [4.746, 2.955, 9.459], [2.098, 4.518, 4.741], [10.712, 4.601, 2.452], [7.731, 6.256, 5.077], [10.774, 1.878, 0.732], [4.306, 8.044, 6.497], [7.646, 5.566, 2.444], [5.9, 3.968, 4.07], [0.259, 8.587, 10.243], [2.653, 1.597, 0.287], [9.239, 5.984, 9.458], [3.07, 7.004, 3.688], [8.928, 0.236, 10.03], [5.925, 3.385, 1.272], [3.931, 2.316, 5.445], [7.285, 1.864, 8.011], [8.075, 8.419, 2.849]]}}, "structure_relaxed_by_dft": {"cubic_cell_side_angstrom": 10.83, "positions_angstrom": {"B": [[7.757, 10.639, 7.423], [10.5, 2.391, 5.775], [7.078, 8.366, 6.687], [1.128, 0.181, 5.822]], "Ca": [[7.953, 0.611, 2.386], [4.658, 0.193, 8.124], [1.433, 2.081, 7.997], [6.282, 5.409, 8.057], [10.738, 6.346, 5.745], [2.381, 1.059, 3.114], [5.793, 10.497, 4.841], [3.347, 4.998, 1.211], [2.895, 5.593, 8.077], [3.969, 8.849, 0.438]], "N": [[0.834, 8.652, 1.075], [1.274, 7.458, 3.863], [10.436, 3.166, 6.925], [8.716, 4.911, 5.563], [9.089, 4.721, 2.931], [10.07, 9.925, 10.506], [9.31, 9.482, 2.505], [6.255, 1.752, 1.25], [3.533, 8.072, 4.942], [6.078, 1.873, 9.283], [8.512, 0.586, 8.422], [1.579, 10.249, 4.757], [7.681, 3.457, 7.711], [7.663, 6.356, 9.716], [6.893, 4.793, 1.155], [7.657, 7.123, 1.757], [3.068, 7.28, 2.032], [3.495, 9.112, 7.505], [0.619, 5.868, 1.552], [6.75, 0.642, 6.833], [10.564, 7.04, 9.884], [6.632, 5.539, 3.969]], "O": [[3.244, 5.393, 3.935], [5.062, 3.55, 5.386], [1.963, 5.285, 10.114], [0.113, 0.616, 1.785], [7.254, 2.975, 4.001], [4.299, 1.145, 4.422], [2.708, 2.726, 1.433], [1.462, 8.915, 9.189], [2.871, 0.162, 0.957], [5.26, 6.908, 0.086], [4.583, 6.59, 7.088], [9.68, 2.489, 4.618], [9.517, 5.582, 7.863], [7.986, 9.249, 7.169], [4.858, 3.742, 0.05], [5.077, 3.715, 2.689], [1.109, 1.776, 10.428], [10.037, 4.719, 10.274], [1.8, 5.175, 6.163], [1.187, 10.667, 7.229], [3.439, 1.926, 9.679], [0.68, 1.458, 5.634], [6.864, 9.463, 3.245], [3.515, 1.833, 6.919], [7.356, 7.011, 6.495], [5.816, 8.783, 6.334], [8.495, 7.448, 4.243], [5.132, 10.459, 10.3], [4.471, 4.077, 8.382], [0.002, 3.189, 1.667], [9.364, 1.666, 10.801], [0.696, 4.557, 3.891], [2.613, 3.001, 4.708], [1.18, 8.171, 6.504], [7.582, 10.728, 0.042]], "Si": [[1.34, 7.394, 2.103], [6.777, 6.424, 0.316], [1.836, 8.644, 4.979], [9.077, 4.137, 7.14], [1.859, 9.206, 7.65], [6.178, 0.782, 10.702], [0.501, 5.671, 10.65], [8.699, 3.737, 4.295], [10.468, 9.858, 1.427], [4.746, 2.948, 9.454], [2.102, 4.523, 4.738], [10.718, 4.609, 2.45], [7.729, 6.255, 5.078], [10.768, 1.888, 0.731], [4.307, 8.042, 6.503], [7.647, 5.564, 2.445], [5.899, 3.966, 4.066], [0.253, 8.592, 10.246], [2.66, 1.6, 0.298], [9.24, 5.985, 9.455], [3.079, 7.006, 3.685], [8.933, 0.244, 10.019], [5.92, 3.382, 1.27], [3.937, 2.318, 5.456], [7.29, 1.87, 8.002], [8.07, 8.422, 2.847]]}}, "run_times": ["melt and quench on the learned potential PET-MAD-S 1.6 (with VASP's single points, to correct its pressure), 6 runs (96 to 104 atoms): 6,966 to 10,180 s each on 4 vCPUs (AMD EPYC).", "r²SCAN+rVV10 relaxation in VASP, 6 runs (96 to 104 atoms): 192 to 731 s each on 16 vCPUs (AMD EPYC, Intel Xeon).", "r²SCAN response to a field in VASP, 4 runs (96 to 97 atoms): 684 to 1,124 s each on 16 vCPUs (AMD EPYC, Intel Xeon).", "r²SCAN+rVV10 force constants in VASP, 4 runs (96 to 97 atoms): 311 to 598 s each on 16 vCPUs (AMD EPYC).", "r²SCAN+rVV10 elastic constants in VASP, 6 runs (96 to 104 atoms): 444 to 1,217 s each on 16 vCPUs (AMD EPYC, Intel Xeon).", "HSE06 levels in VASP, 4 runs (96 to 97 atoms): 87 to 188 s each on 16 vCPUs (AMD EPYC).", "r²SCAN optical spectrum in VASP, 4 runs (96 to 97 atoms): 452 to 714 s each on 16 vCPUs (AMD EPYC, Intel Xeon)."]}